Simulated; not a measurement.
{"formula": "CuZn2InS4", "space_group": "I-42m", "property": "point defect", "of": {"defect": "Mg on In's site"}, "method": {"name": "r²SCAN supercell at one k-point, searched from several starting structures in PBEsol, corrected for its size, and set against HSE06's band edges", "program": "VASP 6.6.1, with our DFT code for the band edges and the permittivity, and pydefect 0.10.1 for the correction", "known_error": "Twenty-four acceptors' levels were 0.26 eV from measured ones on average, and mostly too deep, and localised holes were up to 0.8 eV too deep; formation energies were 0.5 eV off for Schottky and Frenkel pairs, nearly all in halides, and a like calculation of neutral oxygen vacancies was 0.8 eV off."}, "notes": ["Charges from +1 to −1 were calculated, in a supercell of 48 atoms whose images lie 10.2 Å apart. There, at one mean-value k-point, away from Γ, VASP relaxed seven defect structures with PBEsol, and then, with r²SCAN, the best at each charge that the defect held. A relaxation stops, often at its first step in the second functional, once it is predicted to gain under 4 meV more in the first or 8 meV in the second, and that gain is counted. One that runs out of steps may have up to 50 meV left. The size correction (after Kumagai and Oba) uses a static permittivity of 9.5 to 9.8 by axis.", "Only the nearest neighbours are listed, so longer bonds may be left out.", "The remaining notes are on the crystal's structure and ground state.", "r²SCAN puts Cu's and Ag's filled d levels too high, so such a compound's gap is typically 0.6 to 1.1 eV too narrow, and can close."], "caution": "Some of these results are doubtful; see the notes after them.", "structure": {"cell": {"a": 5.454, "c": 10.958}, "sites": [["Cu", "2a", 0, 0, 0], ["Zn", "4d", 0, 0.5, 0.25], ["In", "2b", 0, 0, 0.5], ["S", "8i", 0.2362, 0.2362, 0.1286]], "relaxed_in": "r²SCAN", "starting_structure": "a calculated one from the Materials Project"}, "values": {"host_band_gap_eV": 2.04, "stable_charges": [0, -1], "further_charges_may_be_stable": true, "transition_levels": [{"charges": "0/-1", "above_valence_band_eV": 0.36, "below_conduction_band_eV": 1.68, "kind": "hole localised at the defect"}], "formation_energy_with_fermi_level_at_valence_band_top_eV": {"0": 0.89, "-1": 1.25}, "formation_energy_with_fermi_level_in_mid_gap_eV": 0.23, "growth_for_these_energies": {"favours_the_defect": "most", "chemical_potentials_from_elements_at_0_K_eV": {"Mg": -2.75, "In": -1.31}, "in_equilibrium_with": ["solid CuInS₂ from the Materials Project", "solid MgS from the Materials Project", "solid Cu₂InS₃ from Alexandria"]}, "unpaired_electrons": {"0": 1, "-1": 0}, "capture_of_a_carrier": {"charge_before": 0, "captures": "electron", "zero_phonon_line_eV": 1.68, "relaxation_energy_eV": 0.11, "mean_phonon_energy_meV": null, "huang_rhys_factor": null, "classical_barrier_to_nonradiative_capture_eV": null, "emission_peak_if_radiative_eV": 1.57, "emission_width_at_300_K_eV": 0.18}}, "ground_state": {"method": "r²SCAN", "program": "our DFT code", "energy_above_hull_meV_per_atom": 5, "magnetic_order": "none"}, "notes_on_the_results": {"notes": ["Aligned by the mean electrostatic potential, HSE06's valence-band top lies 0.67 eV below r²SCAN's, and its conduction-band bottom 0.16 eV above r²SCAN's, whose gap is 1.21 eV with the supercell's settings. Unless it is said below, a deep level stays put while those edges move, so its depth changes by that edge's shift.", "At the level (0/−1) the hole is localised on and around one Cu (one with 4 S neighbours). Its energy is taken from the orbital that it empties, in the distorted cell with that orbital filled, since r²SCAN would spread it out, and moves with the valence-band top from r²SCAN to HSE06. It isn't known whether the defect can turn positive, since no starting structure put a second hole into the first one's distortion.", "At a charge of −1, it has 4 S at 2.43 Å, where In had 4 S at 2.48 Å. At a charge of 0 the defect has the localised hole. 32% of its orbital is on one Cu, with 29% on another Cu, 6.7 Å away. The first Cu's 4 bonds to S, of 2.29 to 2.32 Å, change by between −0.02 and +0.03 Å.", "These energies put the crystal 5 meV per atom above its competing phases of other formulas, which is within the functional's error, so it is taken as level with them, which narrows the chemical potentials' range or fixes them.", "At a charge of 0 the defect can capture an electron from the conduction-band bottom, which frees 1.68 eV. The atoms then move, by 0.8 amu^½ Å in mass-weighted distance, and give 0.11 eV to phonons, so the emission peaks at 1.57 eV. Of that relaxation, 0.08 eV is the correction for the cell's size, mostly for the ions' polarisation beyond it. The motion and its forces are only those within the cell. They relax too little within the cell for the phonons' energy to be told from noise, but by a classical estimate the band is 0.18 eV wide at half its height at 300 K. As it came, that energy is 29 meV, for a Huang–Rhys factor of 3.9, which is only for information. The two states' parabolas cross 5.4 eV up, which is the classical barrier to capture without light. Any error in HSE06's gap passes into these energies. With so little relaxation the barrier can't be told from noise either. In our tests in GaN, this method's emission peaks were 0.15 to 0.9 eV too low.", "With the Fermi level less than 0.79 eV below the conduction-band bottom its energy is below zero, so it would form until it had pushed the Fermi level back."]}, "run_times": {"this_property": ["Our DFT code, r²SCAN single point (8 atoms, 75 k-points): 5 s on 4 vCPUs (Intel Xeon 6975P-C).", "Our DFT code, HSE06 single point (8 atoms, 5×5×5 k-mesh): 33 s on 16 vCPUs (AMD EPYC).", "Our DFT code, r²SCAN single point with band energies (8 atoms, 147 k-points, bands at 4 k-points): 5 s on 4 vCPUs (Intel Xeon 6975P-C).", "Our DFT code, r²SCAN DFPT Γ-point phonons, permittivity and Born charges with their ground state (8 atoms, 147 k-points, further k-points of its own for the field's response): 79 s on 4 vCPUs (Intel Xeon 6975P-C).", "pydefect, finite-size charge corrections, 9 runs: 2 to 3 s each on 4 vCPUs (AMD EPYC), summing to 20 s.", "Its runs, timed or not, include those on the perfect crystal, and any on an element, but not those behind its hull of competing phases."]}}